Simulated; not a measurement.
{"formula": "Y6P2Se3S", "space_group": "C2/m", "property": "Bader charges", "method": {"name": "r²SCAN, with Bader's analysis of the density", "program": "our DFT code", "known_error": "In our tests on over 100 crystals, our DFT code's and VASP's mean charges of an element differed by 0.01 e in the median, and by about 0.3 e at most, in perchlorates, where our DFT code's match a calculation with all the electrons."}, "notes": ["A Bader charge is not an oxidation state: in a salt it's usually smaller, and in an alloy it also counts how the atoms share the space.", "Our own script averages the atoms' charges, and gives any maximum of the density on a bond between two like atoms of a non-metal or metalloid to those atoms.", "Electrons between the atoms, as in an electride, count as an atom's unless the density has a maximum there."], "values": {"mean_charges_e": {"Y": 1.76, "P": -2.13, "Se": -1.53, "S": -1.71}, "mean_basin_volumes_Å3": {"Y": 15.6, "P": 30.3, "Se": 32.0, "S": 27.8}}, "structure": {"cell": {"a": 17.652, "b": 4.007, "c": 8.115, "beta": 104.4}, "sites": [["Y", "4i", 0.1639, 0, 0.599], ["Y", "4i", 0.1724, 0, 0.0704], ["Y", "4i", 0.4935, 0, 0.2597], ["P", "4i", 0.3339, 0, 0.168], ["Se", "2a", 0, 0, 0], ["Se", "4i", 0.3348, 0, 0.6661], ["S", "2c", 0, 0, 0.5]], "relaxed_in": "r²SCAN", "starting_structure": "a calculated one from the Alexandria database"}, "ground_state": {"method": "r²SCAN", "program": "our DFT code", "energy_above_hull_meV_per_atom": 3, "magnetic_order": "none"}, "run_times": {"this_property": ["Our DFT code, r²SCAN single point with Bader charges (12 atoms, 288 k-points): 15 s on 16 vCPUs (AMD EPYC)."]}}